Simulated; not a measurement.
{"formula": "ScFe2", "space_group": "P6_3/mmc", "property": "relaxed structure and ground state", "method": {"name": "rVV10", "program": "VASP 6.6.1", "in_general": "The crystal is relaxed with density functional theory in VASP, a plane-wave PAW code, using rVV10, a nonlocal van der Waals functional, with spin. DFT starts from a learned potential's guess (PET-MAD or PET-OMat) where that lies near the starting structure, and from the starting structure too where the guess goes far. A few collinear magnetic orders are tried wherever a moment survives, and the relaxation keeps the starting symmetry unless such an order lowers it. All this is at 0 K, for perfectly ordered crystals, without zero-point energy, spin–orbit coupling or a Hubbard U. VASP gives the energies, forces and stresses, and our own optimiser moves the atoms and the cell, with the stress corrected for the finite cutoff.", "caveats": ["This functional's exchange is a GGA's, which makes a magnetic insulator's gap far too narrow, or closes it. In our test rev-vdW-DF2 gave NiCl₂ 1.0 eV, where HSE06 gave 4.2."]}, "notes": ["This functional's exchange is a GGA's, which makes a magnetic insulator's gap far too narrow, or closes it. In our test rev-vdW-DF2 gave NiCl₂ 1.0 eV, where HSE06 gave 4.2."], "structure": {"cell": {"a": 4.912, "c": 8.066}, "sites": [["Sc", "4f", "1/3", "2/3", 0.0626], ["Fe", "2a", 0, 0, 0], ["Fe", "6h", 0.8319, 0.6638, 0.25]], "relaxed_in": "rVV10", "starting_structure": "a calculated one from the Materials Project", "before_relaxation": {"space_group": "P6_3/mmc", "cell": {"a": 4.988, "c": 8.138}, "sites": [["Sc", "4f", "1/3", "2/3", 0.0633], ["Fe", "2a", 0, 0, 0], ["Fe", "6h", 0.8331, 0.6662, 0.25]]}}, "values": {"volume_Å3_per_atom": 14.04, "density_g_per_cm3": 6.17, "formation_energy_eV_per_atom": -0.269, "band_gap_eV": 0.0, "magnetic_order": "ferromagnetic", "net_spin_moment_μB_per_formula_unit": 2.51, "largest_atomic_spin_moment_μB": 1.63}, "notes_on_the_results": {"notes": ["Relaxed ScFe₂: space group P6_3/mmc, 12 atoms in the primitive cell, 14.04 Å³ per atom, 6.17 g/cm³", "Neighbours: Sc has 12 Fe (9 at 2.88 and 3 at 2.89 Å) and 4 Sc (3 at 3.01 and 1 at 3.02 Å). Fe1 has 6 Fe at 2.47 Å and 6 Sc at 2.88 Å [icosahedron]. Fe2 has 6 Fe (2 at 2.44, 2 at 2.47 and 2 at 2.48 Å) and 6 Sc (4 at 2.88 and 2 at 2.89 Å) [icosahedron].", "Formation energy: −0.269 eV per atom, from hcp Sc (space group P6_3/mmc) and ferromagnetic bcc Fe (space group Im-3m).", "Magnetism: ferromagnetic, with a net moment of 2.51 μB per formula unit (μ₀M = 0.694 T). The moments within atomic spheres, whose radii are about 0.4 of each atom's shortest bond and so grow with it, are Sc −0.36, Fe1 1.52, Fe2 1.63 μB. The opposed moments on Sc are too small to count in the order's name, and over 0.5 μB they would make it ferrimagnetic.", "This is the lowest state found from 15 collinear starts (two more did not converge). On the structure relaxed from parallel spins, rougher runs with fewer k-points give the states these energies in meV per Fe, by the share of pairs that are opposed: parallel, 0; none of Fe2–Fe2 at 2.44 Å, half of Fe1–Fe2 at 2.47 Å and none of Fe1–Fe1 at 4.03 Å, +35; none of Fe2–Fe2 at 2.44 Å, half of Fe1–Fe2 at 2.47 Å and all of Fe1–Fe1 at 4.03 Å, +52. With each relaxed and with the full k-points, the best other state lies 32 meV per Fe higher. The list leaves out further states, from +55 up.", "Band gap (rVV10): none, so it is a metal. The density of states at the Fermi level, averaged over about 0.1 eV, is 0.81 per eV per atom. Its spin polarisation is 24%, in favour of the majority spin."]}, "run_times": {"this_calculation": ["VASP, rVV10 single point, 15 runs (12 atoms): from 2.1 min (196 k-points, light settings) to 55 min (144 k-points, spin-polarised, light settings) on 16 vCPUs, summing to 2.3 h.", "VASP, rVV10 single point, 4 runs (24 atoms, spin-polarised, light settings): from 22 min to 3.6 h (both of those: 96 k-points) on 32 vCPUs, summing to 4.9 h.", "The learned potential PET-OMat, finite-difference Hessian to precondition DFT's relaxation, 3 runs (12 atoms): 9 to 11 s each on 4 vCPUs (AMD EPYC), summing to 29 s.", "VASP, rVV10 relaxation, 3 runs (12 atoms, spin-polarised): from 16 min to 17 min (both of those: 144 k-points, 4 steps) on 16 vCPUs (AMD EPYC), summing to 50 min.", "VASP, rVV10 single point, with its SCF unconverged, 4 runs (24 atoms, 96 k-points, spin-polarised, light settings): 2.5 to 4.7 h each on 32 vCPUs, summing to 13 h.", "VASP, check of an input that wasn't run, unfinished, 2 runs: 2 to 3 s each on 32 vCPUs.", "VASP, rVV10 single point with band energies (12 atoms, 320 k-points, bands at 88 k-points, spin-polarised): 11 min on 16 vCPUs (AMD EPYC).", "Together these used 636 vCPU-hours."]}}